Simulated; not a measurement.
{"formula": "Ba3Ge2Si2", "space_group": "C2/m", "property": "Bader charges", "method": {"name": "r²SCAN, with Bader's analysis of the density", "program": "our DFT code", "known_error": "In our tests on over 100 crystals, our DFT code's and VASP's mean charges of an element differed by 0.01 e in the median, and by about 0.3 e at most, in perchlorates, where our DFT code's match a calculation with all the electrons."}, "notes": ["A Bader charge is not an oxidation state: in a salt it's usually smaller, and in an alloy it also counts how the atoms share the space.", "Our own script averages the atoms' charges, and gives any maximum of the density on a bond between two like atoms of a non-metal or metalloid to those atoms.", "Electrons between the atoms, as in an electride, count as an atom's unless the density has a maximum there."], "caution": "The crystal's structure or ground state is in some doubt; see the notes after the results.", "values": {"mean_charges_e": {"Ba": 1.19, "Ge": -1.22, "Si": -0.57}, "mean_basin_volumes_Å3": {"Ba": 29.7, "Ge": 37.3, "Si": 25.6}}, "structure": {"cell": {"a": 12.149, "b": 4.467, "c": 9.234, "beta": 120.93}, "sites": [["Ba", "2a", 0, 0, 0], ["Ba", "4i", 0.169, 0, 0.631], ["Ge", "4i", 0.4849, 0, 0.7035], ["Si", "4i", 0.3058, 0, 0.0562]], "relaxed_in": "r²SCAN", "starting_structure": "a calculated one from the Alexandria database"}, "ground_state": {"method": "r²SCAN", "program": "our DFT code", "energy_above_hull_meV_per_atom": 58, "magnetic_order": "none"}, "notes_on_the_results": {"notes": ["The remaining notes are on the crystal's structure and ground state.", "Another structure of this formula, one from OQMD in space group Immm, lies 32 meV per atom below the crystal."]}, "run_times": {"this_property": ["Our DFT code, r²SCAN single point with Bader charges (7 atoms, 432 k-points): 6 s on 16 vCPUs (AMD EPYC)."]}}